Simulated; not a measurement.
{"formula": "Tl2SnS3", "space_group": "C2/m", "property": "an insulator's quasiparticle gap, as photoemission measures it", "method": {"name": "G₀W₀, starting from the crystal as relaxed in r²SCAN+rVV10", "program": "dft", "settings": {"start": "PBE"}, "as_run": ["G₀W₀ from PBE, by the DFT code, on the structure that r²SCAN+rVV10 relaxed in the DFT code, with the screening's full dependence on frequency and without spin–orbit coupling or phonons."], "by_quantity": ["band gap, least direct gap: G₀W₀ from PBE"], "in_general": "One step of many-body perturbation theory corrects a starting functional's band edges for screened exchange and correlation. Excitons, phonons and spin–orbit coupling, which usually lower absorption edges, are left out. Started from r²SCAN it averaged 0.1 eV above 24 simple solids' measured gaps, and started from HSE06 0.3, scattering by 0.2. From r²SCAN, shallow filled d levels left gaps too narrow, by 1.4 eV in CuCl and 0.5 in ZnO, probably partly because our basis is incomplete. The DFT code calculates the quasiparticle levels. Our own scripts extrapolate them in plane waves and k-points, interpolate the corrections onto the crystal's denser bands, and for heavy atoms may estimate spin–orbit coupling from its effect in r²SCAN.", "caveats": ["One step of GW depends on its start. From PBE it usually leaves gaps too narrow, most with shallow filled d levels, or where it more than doubles PBE's gap."]}, "notes": ["G₀W₀ from PBE, by the DFT code, on the structure that r²SCAN+rVV10 relaxed in the DFT code, with the screening's full dependence on frequency and without spin–orbit coupling or phonons."], "caution": "Some of these results are doubtful; see the notes after them.", "structure": {"cell": {"a": 22.97, "b": 3.851, "c": 7.376, "beta": 93.69}, "sites": [["Tl", "4i", 0.0076, 0, 0.2535], ["Tl", "4i", 0.1614, 0, 0.7854], ["Sn", "4i", 0.3496, 0, 0.7224], ["S", "4i", 0.2172, 0, 0.2815], ["S", "4i", 0.4099, 0, 0.4742], ["S", "4i", 0.4139, 0, 0.9874]], "relaxed_in": "r²SCAN+rVV10", "starting_structure": "a measured one from the Crystallography Open Database"}, "values": {"band_gap_by_G₀W₀_from_PBE_in_eV": 1.67, "least_direct_gap_by_G₀W₀_from_PBE_in_eV": 1.71, "excess_of_the_least_direct_gap_over_the_band_gap_by_G₀W₀_from_PBE_in_eV": 0.04}, "notes_on_the_results": {"notes": ["Band gap by G₀W₀: 1.67 eV, indirect, from Γ to the zone-boundary point k = (0.5, 0.5, 0). The least direct gap is 1.71 eV, at Γ. Other k-points, in another valley or along a flat band, lie so near an edge in energy that whether the gap is direct is too close to tell. Taken at face value, the conduction band is 0.04 eV higher at Γ than at the zone-boundary point k = (0.5, 0.5, 0). Here k is in the reciprocal axes of the conventional cell.", "In PBE, G₀W₀'s two edge states lie 0.84 eV apart. With bare exact exchange in place of PBE's exchange and correlation they would lie 5.8 eV apart, so screening takes back 4.2 eV. The quasiparticles' weights Z are 0.75 at the top and 0.78 at the bottom.", "Convergence: 25 k-points, with the screening and the empty bands cut off at 100 eV, give an unconverged 1.41 eV. Extrapolating the mesh, from 10 and 25 points, changes that by +0.06 eV. Extrapolating the basis, by runs with harder PAW files and cutoffs of up to 260 eV on a coarser mesh, and by a remainder that is fitted to higher cutoffs in small cells, changes it by +0.20 eV. An edge lies between the mesh's points, where the correction is interpolated. The numerical error is about ±0.08 eV, mostly from the basis.", "Spin–orbit coupling narrows r²SCAN's gap by 0.24 eV."], "on_the_method": {"caveats": ["An edge lies between the mesh's points, where the correction is interpolated. The numerical error is about ±0.08 eV, mostly from the basis."], "uncertainty_of_the_calculation": {"band gap": "0.08 eV"}}}, "run_times": {"this_calculation": ["G₀W₀@PBE quasiparticle energies with their ground state, 3 runs (12 atoms): from 55 s (4 k-points, 797 bands, 100 eV screening cutoff) to 3.8 min (10 k-points, 797 bands, 100 eV screening cutoff) on 4 vCPUs (AMD EPYC), summing to 6.8 min.", "G₀W₀@PBE quasiparticle energies with their ground state, 2 runs (12 atoms): 4.0 min (4 k-points, 1,649 bands, 165 eV screening cutoff) and 6.6 min (25 k-points, 797 bands, 100 eV screening cutoff) on 16 vCPUs (AMD EPYC).", "G₀W₀@PBE quasiparticle energies with their ground state (12 atoms, 4 k-points, 3,182 bands, 260 eV screening cutoff): 22 min on 60 vCPUs (AMD EPYC).", "r²SCAN+rVV10 single point with band energies (12 atoms, 36 k-points, bands at 10 k-points): 7 s on 4 vCPUs (AMD EPYC).", "r²SCAN single point, 2 runs (12 atoms): 5 s (36 k-points) and 11 s (120 k-points) on 4 vCPUs (AMD EPYC).", "r²SCAN single point with band energies (12 atoms, 36 k-points, bands at 75 k-points): 10 s on 16 vCPUs (AMD EPYC).", "r²SCAN single point with band energies, 3 runs (12 atoms, 36 k-points): from 7 s (bands at 15 k-points) to 9 s (bands at 20 k-points) on 4 vCPUs, summing to 24 s.", "r²SCAN+SOC single point with band energies (12 atoms, 36 k-points, with a search for the band edges over many further k-points): 14 s on 16 vCPUs (Intel Xeon).", "Together these used 26 vCPU-hours."]}}